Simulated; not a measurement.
{"formula": "Ca3RhAu2", "space_group": "Pnma", "property": "orbital make-up of the electronic states", "method": {"name": "r²SCAN, with Löwdin's projections of the states", "program": "our DFT code", "known_error": "In our tests on 61 crystals, our DFT code and VASP agreed within 0.05 eV on a centre and 1 point on a share nine times in ten, but another choice of orbitals often changes a share by 10 to 60% of itself, and typically moves a centre by 0.1 eV, or by 0.3 for an early metal's d and 0.7 for a metal's p."}, "notes": ["Our DFT code projects the states on free atoms' orbitals, made orthogonal by Löwdin's method, and our own script averages over energy, so counts and shares are approximate.", "A shell's centre is the mean energy of the middle 80% of its filled states, over all its element's atoms, and its marks are the means around their 10% and 90% points. Its count includes its share of the bonds, so a formally empty shell has one too.", "Energies are from the Fermi level, and states are counted down to −12 eV. A shell may have gaps between its marks, so its centre is a mean and needn't be a level. Weight in a distant band can pull a mark far out, and the centre too.", "Densities of states are of both spins, and are converged to about 5%, except beside narrow peaks and in dips. Those at the Fermi level are averaged over about 0.1 eV, so beside a steep edge they take in its tail.", "The empty d shell of Ca is projected on for the shares, and not for the counts.", "The d shell of Ca is wide enough to take in part of the neighbours' states, so its weight at the Fermi level can be too high.", "These states are calculated without spin–orbit coupling, which would split Au 5d."], "caution": "Some of these results are doubtful; see the notes after them.", "structure": {"cell": {"a": 11.842, "b": 4.317, "c": 11.608}, "sites": [["Ca", "4c", 0.0439, 0.25, 0.1272], ["Ca", "4c", 0.2315, 0.25, 0.7905], ["Ca", "4c", 0.3842, 0.25, 0.0517], ["Rh", "4c", 0.128, 0.25, 0.3725], ["Au", "4c", 0.3115, 0.25, 0.5031], ["Au", "4c", 0.4961, 0.25, 0.8076]], "relaxed_in": "r²SCAN", "starting_structure": "a calculated one from the Alexandria database"}, "values": {"filled_shells": {"Rh 4d": {"electrons_per_atom": 9.0, "centre_eV": -1.71, "lower_mark_eV": -3.9, "upper_mark_eV": -1.0}, "Au 5d": {"electrons_per_atom": 9.8, "centre_eV": -4.74, "lower_mark_eV": -5.1, "upper_mark_eV": -4.0}}, "states_at_the_fermi_level_per_eV_per_atom": 0.5, "mean_states_per_eV_per_atom_in_ranges_from_the_fermi_level": {"−1.5 to 0 eV": 0.67, "−0.3 to 0 eV": 0.45, "0 to 0.3 eV": 0.52, "0 to 1.5 eV": 0.59}, "shares_at_the_fermi_level_percent": {"Ca 3d": 32, "Rh 4d": 17, "Au 5d": 4, "the rest": 46}, "states_at_the_fermi_level_per_eV_per_atom_of_its_element": {"Ca 3d": 0.32, "Rh 4d": 0.52, "Au 5d": 0.058}}, "ground_state": {"method": "r²SCAN", "program": "our DFT code", "energy_above_hull_meV_per_atom": 38, "magnetic_order": "none"}, "notes_on_the_results": {"notes": ["Within 1.5 eV of the Fermi level the density of states, per eV and atom and averaged over about 0.1 eV, is highest (2.56) at the lower end of that range. Within 1.5 eV of the Fermi level it is lowest (0.26) at −0.45 eV.", "The rest of the states lies in shells that aren't named, such as most elements' outer s, or in no orbital, as between the atoms. At the Fermi level it is so large that the named shells are a poor description. Most metals' empty p shells aren't projected on, so their neighbours' counts and shares take in part of that weight."]}, "run_times": {"this_property": ["Our DFT code, r²SCAN single point with density of states, 2 runs (24 atoms, 72 k-points, 540-point k-mesh for the density of states): 3.1 to 3.3 min each on 16 vCPUs (Intel Xeon).", "Of these, the runs added for the analysis of the shells (methods run: r²SCAN) used 49 vCPU-minutes.", "Of these, the runs added for the analysis of the Fermi level (methods run: r²SCAN) used 53 vCPU-minutes.", "A calculation may also rest on runs that weren't added for it."]}}